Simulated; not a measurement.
{"film": "amorphous Ga–Zn oxide (Ga:Zn = 1:2)", "defect": "one added H", "method": "Plane-wave PAW DFT in VASP 6.6.1, with the potentials In_d, Ga_d_GW, Zn, O and H, at 450 eV, in a periodic amorphous cell of about 72 metal atoms, made self-consistent at the one k-point (¼, ¼, ¼). Each run begins with a rough one in PBEsol, which in a charged cell gives a BRMIX warning, as it starts from neutral atoms. Every run is a single point at a structure that r²SCAN relaxed in our DFT code, in a cell that a learned potential had quenched. A defect's structure is a minimum from a search about one site. It needn't be the lowest there, nor its charge the stable one. The cell has one defect for about 100 O, and a uniform background cancels any charge. Its O are matched to the perfect film's by the least movement, which also names any vacant site, and a distance from the defect is from the nearest of that site and its H. The O K edge is the absorption of X-rays by one O's 1s electron, in the dipole approximation, as the mean of three polarisations. The cell is made self-consistent, without spin, with a whole 1s electron or half of one taken from that O and from the cell, in the meta-GGA r²SCAN or LAK. With that density held, the empty levels are found at four special k-points. A line's energy is its level, plus the cost in total energy of the whole hole in the same functional, plus one constant for each method, which puts crystalline ZnO's highest peak at 537.6 eV, the median of seven published spectra, which span 1.1 eV. Lines are Gaussians, 1 eV wide at half height, and there are no vibrations or excitations of a second electron. Everything is for 528 to 548 eV. The edge is where the cross-section first reaches 0.25 Mb, the mean energy is weighted by it, and a peak is a maximum that stands out by 3% of the highest. An initial-state shift is the depth of r²SCAN's 1s level with no hole, less the mean in the perfect cell. For that, the levels of the half of the atoms that lie furthest from the defect are aligned with the perfect cell's. The O is the hydroxyl's, or at a vacancy the one within 4 Å whose level the vacancy changes most, up or down. It's compared with the O at the same site of the perfect film. A film's spectrum would be the mean over all its O. The initial-state shifts aren't corrected for the charged defect's periodic images or background. In, Ga and Zn count as bonded to O within 2.65, 2.35 and 2.5 Å, and to H within 2.45, 2.2 and 2.25, and H to O within 1.3.", "film's_making": "The film is modelled by 7 cubic, periodic and stoichiometric cells of 156 atoms, with no surface and no hydrogen of their own. A learned potential cooled each from a melt, at 30 K/ps from 1,900 to 700 K, at no pressure. Most compositions were cooled more slowly, but those like this one then tend to crystallise. 1 more of this film's cells was dropped for beginning to crystallise. r²SCAN relaxed the cells to zero pressure, though a cube keeps a shear stress of about 1 GPa, and aged them: it put a vacancy (neutral, and +2) or a proton at each O, or a hydride beside each metal atom, relaxed, undid that and relaxed again, and kept any form that was over 0.04 eV lower with no O–O or metal–metal bond. A wider search can still find lower ones. A sputtered or ALD film isn't made so, and its structure may differ.", "known_errors": "At three sites in r²SCAN with a whole hole, a 3×3×3 mesh in place of the four k-points changed the cross-section by 1% on average, and moved the edge and peaks by at most 0.1 eV, though a faint peak can come or go. No larger cell was tried, and no second code has repeated a spectrum.", "lab_check": "Six measured peaks of crystalline β-Ga₂O₃, In₂O₃ and Mg(OH)₂ were compared with our nearest ones. On the scale that we had fixed beforehand, from the highest peaks of ZnO and MgO, r²SCAN's with a whole hole were 1.0 eV off on average, or 30% of the peaks' spacing, which misses our bar of 15%. That matched different peaks of MgO, so after seeing the spectra we set the scale here on ZnO alone. On it the miss is 0.5 eV (15%) with a whole hole in either functional, which is no fresh test. Half a hole does as well on the oxides, but gives no separate first peak in the hydroxide. The heights weren't checked, and we found no measured spectrum of a film like these or of a defect.", "series": "O K edges: added H atoms in amorphous Ga–Zn oxide (Ga:Zn = 1:2)", "cell": {"name": "cell 4, site 152", "atoms_with_no_defect": "Ga24 Zn48 O84", "side_Å": 12.56, "film's_density_g/cm³": 5.14}, "charge": "+1", "hydrogen_is": "a hydroxyl", "atoms_within_4_Å_of_the_defect_or_described_below,_by_their_numbers_in_this_cell,_xyz_in_Å": "H 156: 0.00 0.00 0.00; O 126: 0.72 0.67 -0.07; O 116: -1.22 -1.19 0.12; Zn 33: 1.17 0.44 -1.92; Zn 31: 0.79 1.50 1.70; Ga 14: -1.31 -0.89 1.93; O 84: 0.21 -0.14 2.72; Zn 52: -0.33 -2.70 -0.45; Zn 54: -2.95 -0.28 -0.34; O 137: -2.67 0.37 1.62; O 81: 1.16 -1.36 -2.86; O 152: -0.09 1.61 -3.00; O 132: 1.50 -3.07 -0.63; O 96: -0.78 2.73 2.11; O 127: -2.98 0.15 -2.15; Zn 32: 1.95 -1.13 3.02; O 83: 0.12 3.69 -0.78; Ga 22: -1.02 2.98 -2.10; O 110: -2.36 2.95 -0.69; Ga 17: -1.14 3.67 0.55", "O": "atom 126", "is": "a hydroxyl's O", "neighbours_(and_how_many_O_each_metal_has)": "Zn at 1.91 Å (4 O), Zn at 1.96 Å (4 O); H at 0.984 Å", "from_the_defect_Å": 0.98, "in_the_perfect_film": "Zn at 1.88 Å (4 O), Zn at 1.91 Å (3 O), Zn at 1.93 Å (4 O)", "moved_from_there_Å": 0.4, "initial-state_shift_in_r²SCAN_eV": -0.12, "of_which_the_change_from_the_perfect_film_eV": 0.38, "absorption_in_the_perfect_film": {"cross-section_in_Mb_at_every_0.5_eV_from_528_eV": {"r²SCAN, whole hole": "0.00 0.00 0.00 0.00 0.00 0.01 0.04 0.15 0.36 0.62 0.82 1.00 1.10 1.05 0.96 0.89 0.84 0.73 0.66 0.57 0.49 0.44 0.40 0.38 0.36 0.36 0.38 0.42 0.43 0.40 0.38 0.42 0.46 0.44 0.39 0.38 0.38 0.40 0.43 0.42 0.40", "r²SCAN, half a hole": "0.00 0.00 0.00 0.00 0.01 0.03 0.09 0.19 0.34 0.48 0.64 0.90 1.10 1.07 1.02 1.12 1.12 1.04 0.93 0.76 0.66 0.59 0.54 0.48 0.44 0.45 0.48 0.51 0.49 0.45 0.48 0.53 0.52 0.46 0.44 0.42 0.43 0.45 0.44 0.42 0.43", "LAK, whole hole": "0.00 0.00 0.00 0.00 0.00 0.01 0.06 0.19 0.43 0.69 0.91 1.07 1.09 1.02 0.89 0.82 0.77 0.69 0.63 0.53 0.46 0.41 0.37 0.36 0.34 0.34 0.36 0.40 0.42 0.39 0.37 0.41 0.45 0.43 0.40 0.39 0.38 0.40 0.42 0.40 0.38"}, "peaks_in_eV_(and_Mb)": {"r²SCAN, whole hole": "534.0 (1.10), 541.9 (0.43), 544.1 (0.46)", "r²SCAN, half a hole": "534.1 (1.11), 535.7 (1.14), 541.5 (0.51), 543.7 (0.54)", "LAK, whole hole": "533.8 (1.09), 541.9 (0.42), 544.1 (0.45), 546.9 (0.42)"}, "edge_eV": {"r²SCAN, whole hole": 531.76, "r²SCAN, half a hole": 531.7, "LAK, whole hole": 531.65}, "mean_energy_eV": {"r²SCAN, whole hole": 538.46, "r²SCAN, half a hole": 538.62, "LAK, whole hole": 538.35}}, "absorption_with_the_defect": {"cross-section_in_Mb_at_every_0.5_eV_from_528_eV": {"r²SCAN, whole hole": "0.00 0.00 0.00 0.00 0.00 0.00 0.00 0.00 0.02 0.06 0.15 0.30 0.45 0.60 0.75 0.88 0.94 0.93 0.99 1.11 1.27 1.27 1.05 0.92 0.84 0.74 0.63 0.53 0.47 0.42 0.37 0.37 0.39 0.42 0.44 0.42 0.40 0.41 0.40 0.38 0.37", "r²SCAN, half a hole": "0.00 0.00 0.00 0.00 0.00 0.00 0.00 0.01 0.04 0.08 0.15 0.23 0.30 0.42 0.57 0.67 0.72 0.84 1.01 0.99 0.96 0.93 0.86 0.86 0.94 1.12 1.22 1.10 0.94 0.73 0.61 0.56 0.55 0.57 0.56 0.51 0.49 0.48 0.46 0.44 0.40", "LAK, whole hole": "0.00 0.00 0.00 0.00 0.00 0.00 0.00 0.00 0.02 0.06 0.15 0.31 0.48 0.64 0.80 0.91 0.95 0.90 0.95 1.07 1.25 1.28 1.06 0.87 0.78 0.71 0.62 0.51 0.44 0.40 0.37 0.37 0.38 0.40 0.44 0.44 0.42 0.41 0.40 0.38 0.36"}, "peaks_in_eV_(and_Mb)": {"r²SCAN, whole hole": "538.2 (1.31), 545.0 (0.45)", "r²SCAN, half a hole": "537.1 (1.02), 540.9 (1.22)", "LAK, whole hole": "535.9 (0.95), 538.3 (1.31), 545.3 (0.45)"}, "edge_eV": {"r²SCAN, whole hole": 533.35, "r²SCAN, half a hole": 533.64, "LAK, whole hole": 533.32}, "mean_energy_eV": {"r²SCAN, whole hole": 539.51, "r²SCAN, half a hole": 540.29, "LAK, whole hole": 539.47}}, "change_from_the_perfect_film_eV": {"edge": {"r²SCAN, whole hole": 1.59, "r²SCAN, half a hole": 1.94, "LAK, whole hole": 1.67}, "mean energy": {"r²SCAN, whole hole": 1.05, "r²SCAN, half a hole": 1.67, "LAK, whole hole": 1.12}}, "run_times": ["r²SCAN ground state, with core levels and field gradients, in VASP, 2 runs (156 to 157 atoms): 465 to 521 s each on 16 vCPUs (Intel Xeon).", "r²SCAN single point with a core hole, and its absorption at that density, in VASP, 2 runs (156 to 157 atoms): 1,496 to 2,332 s each on 16 vCPUs (AMD EPYC, Intel Xeon).", "r²SCAN single point with half a core hole, and its absorption at that density, in VASP, 2 runs (156 to 157 atoms): 1,718 to 1,728 s each on 16 vCPUs (AMD EPYC, Intel Xeon).", "LAK single point with a core hole, and its absorption at that density, in VASP, 2 runs (156 to 157 atoms): 2,371 to 2,974 s each on 16 vCPUs (AMD EPYC).", "LAK ground state, with core levels and field gradients, in VASP, 2 runs (156 to 157 atoms): 429 to 581 s each on 16 vCPUs (AMD EPYC)."]}